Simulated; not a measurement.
{"step": "SiH3CH2CHCH2* → CH2CHCH2* + SiH3*", "face": "CoSi(100)", "about": "Part of a network of reactions for the thermal atomic layer deposition of CoSi on itself. The slab was cut from the crystal at rev-vdW-DF2's lattice (a = 4.419 Å), and is 7.5 Å thick, with its lowest 50% of atoms held and Co and Si outermost. In rev-vdW-DF2 it had the lowest surface energy, by only 1 to 3%, of 29 endings of 6 low-index faces that aren't polar, each in its smallest cell, at chemical potentials midway between those of the film's equilibria with its two neighbouring solids. In rev-vdW-DF2's tests of this slab with Cl, CO and an adatom, a finer k-mesh than the energies' moved an energy of adsorption by up to 0.008 eV (0.5%), a wider cell (where the site was the same) by 0.005 eV (0.3%), and more held layers by 0.01 eV (0.7%), where the percentages are of those energies' mean size. The clean slab has no moment in rev-vdW-DF2, but r²SCAN+rVV10 has a magnetic state that is 20 meV an atom lower, which isn't used.", "method": "Plane-wave PAW DFT in our DFT code. rev-vdW-DF2 made the structures and vibrations, from starts that learned potentials proposed, and r²SCAN+rVV10, optB88-vdW and RPBE are single points on those structures. optB88-vdW is close kin to rev-vdW-DF2, so their agreement shows little, and RPBE has no dispersion, so it binds large fragments too weakly. A star marks what is adsorbed. Each fragment is alone in its cell on a clean face, where a film that grows is crowded and rough. Energies are electronic, with no zero-point energy unless they say so. The slab is Co48Si48, with its lowest 48 atoms held, in a cell of 1.17 nm² by 25 Å, with a dipole correction. Its k-mesh is 2×2 shifted for structures and 3×3 for energies, which are extrapolated from a Gaussian smearing of 0.2 eV. Each energy had a search for lower electronic states. rev-vdW-DF2's also tested for a magnet, and the other methods have spin only where it found one. Wavenumbers are with the slab held still, so by the reduced mass the stretch of a bond to one of its atoms is too low, by up to about half where that atom is much the lighter. Reactants and products are each at their lowest found, and apart, from runs that aren't among those timed here. For a metal complex that any cycle doses, a whole silane, H2, O2, O3 and N2O, that is only among the forms in which it lands from the gas. Free molecules and solids were relaxed in rev-vdW-DF2 too, in cells and meshes of their own, and each method has one cutoff for them and the slab. Atoms count as bonded within 1.22 times the sum of their covalent radii plus 0.1 Å, and hollows of different stacking aren't told apart.", "search": "The learned potential PET-MAD began 18 scans and 40 guesses with the bonds half made, and refined the lowest, which it also tried at 24 other places. Another learned potential climbed from 32 copies of the lowest tops. DFT tried 3 of the lowest paths, and a lower one may exist. Moves between sites and conformers are taken to be faster than the step. One calculator jumped between all these structures, which is the likely cause of any warning on its trajectory's energy.", "known_errors": ["Against 15 barriers of small molecules on Ru, Rh, Ir and NiAl, derived from measurements (three are those of functionals that match molecular beams, one of them RPBE), the mean absolute error was 0.41 eV (46% of the mean size) in rev-vdW-DF2, 0.50 (55%) in r²SCAN+rVV10, 0.35 (39%) in optB88-vdW and 0.16 (18%) in RPBE. On average rev-vdW-DF2 put the 7 from the gas 0.56 eV (77%) too low, the 5 splittings on the surface 0.29 eV (31%) too low and the 3 recombinations 0.28 eV (22%) too high. In rev-vdW-DF2, 29 differences between them of over 0.2 eV (0.87 on average) were 58% off, and 86% had the right sign. So rev-vdW-DF2 missed our pass mark (0.2 eV and 25%, with differences under 50% off and 85% right in sign). RPBE met it. Trends between faces are barely tested. No measured case had a halogen, a precursor or a large ligand, or was on Mo or a silicide.", "A random 162 steps were searched again on PET-MAD alone, about three times as hard and from another seed. In rev-vdW-DF2 its top was over 0.1 eV lower (about 14% of a typical barrier) in 24, and that much higher in 11. Only 10 of the lower ones were converged saddles that lead to the products, and those were at most 0.5 eV lower.", "As a test of the program alone, VASP made r²SCAN+rVV10 single points on the same structures for 1099 steps of smaller fragments without spin. Its barriers differed from our DFT code's by a mean 0.004 eV (0.6% of their mean size), and by at most 0.03."], "outcome": "The top is a saddle that was converged on DFT's forces, with a negative curvature along its mode. DFT relaxations from its two sides gave the structures before and after it. Those could stop at 0.05 eV/Å, so either may be a shelf and no true minimum.", "top_above_the_reactants_eV": {"r²SCAN+rVV10": 1.16, "optB88-vdW": 1.07, "RPBE": 0.99}, "top_above_the_free_molecule_eV": {"r²SCAN+rVV10": -1.36, "optB88-vdW": -1.02, "RPBE": -0.03, "signs": "too near zero to tell"}, "reaction_energy_eV": {"rev-vdW-DF2": -0.19, "r²SCAN+rVV10": -0.3, "optB88-vdW": -0.12, "RPBE": -0.1, "range": "0.20 eV, 113% of their mean size (0.18 eV without RPBE)", "signs": "agree"}, "rates": {"about": "By transition-state theory, at kT/h over the highest in free energy of the top and the two sides, with no tunnelling, diffusion or count of equivalent paths. Where two fragments meet, a constant is per site, and is to be multiplied by both coverages. The adsorbate's atoms vibrate harmonically on a rigid slab, with imaginary modes and those under 50 cm⁻¹ raised to that, which understates the entropy of what is loosely bound.", "°C": [200, 300, 400], "forward": {"rev-vdW-DF2_zero_point_change_to_the_top_eV": -0.03, "rev-vdW-DF2_prefactor_over_the_top_at_300_°C_per_s": "1.7e+13", "log10_rate_constant_per_s": {"rev-vdW-DF2": [1.4, 3.5, 5.0], "r²SCAN+rVV10": [1.1, 3.3, 4.8], "optB88-vdW": [2.1, 4.1, 5.5], "RPBE": [2.9, 4.8, 6.1], "range": [1.8, 1.5, 1.3], "range_without_RPBE": [1.0, 0.8, 0.7]}}, "backward": {"rev-vdW-DF2_zero_point_change_to_the_top_eV": -0.01, "rev-vdW-DF2_prefactor_over_the_top_at_300_°C_per_s": "4.2e+13", "log10_rate_constant_per_s": {"rev-vdW-DF2": [-0.5, 2.0, 3.8], "r²SCAN+rVV10": [-2.0, 0.8, 2.7], "optB88-vdW": [1.1, 3.3, 4.9], "RPBE": [2.0, 4.1, 5.5], "range": [4.0, 3.3, 2.8], "range_without_RPBE": [3.1, 2.5, 2.2]}}, "from_the_gas": {"about": "Of an ideal gas that is trapped at every collision, and then either leaves or takes this step, on 15 sites a nm².", "collisions_per_site_and_s_at_10_Pa": [9500.0, 8600.0, 8000.0], "log10_chance_per_collision": {"rev-vdW-DF2": [0.0, 0.0, 0.0], "r²SCAN+rVV10": [0.0, 0.0, 0.0], "optB88-vdW": [0.0, 0.0, 0.0], "RPBE": [-5.4, -5.3, -5.2], "range": [5.4, 5.3, 5.2], "range_without_RPBE": [0.0, 0.0, 0.0]}}}, "in_rev-vdW-DF2": {"apart": {"SiH3CH2CHCH2*": "C to 1 Co (×2); Si to 1 Co and 1 Si; H to 1 Co", "CH2CHCH2*": "C to 1 Si; C to 1 Co (×2)", "SiH3*": "Si to 2 Co and 2 Si; H to 1 Co"}, "along_the_path": {"before": {"eV_against_the_top_on_the_structures_mesh": -1.07, "parting_C6–Si9_Å": 1.91, "bonded": "C to 1 Co (×2); Si to 1 Co and 1 Si; H to 1 Co"}, "top": {"eV_against_the_top_on_the_structures_mesh": 0.0, "parting_C6–Si9_Å": 2.74, "bonded": "C to 1 Si; Si to 1 Co and 1 Si; H to 1 Co"}, "after": {"eV_against_the_top_on_the_structures_mesh": -0.35, "parting_C6–Si9_Å": 4.56, "bonded": "C to 1 Co and 1 Si; H to 1 Co (×2); Si to 1 Co and 1 Si"}}, "at_the_top": {"bonds_to_the_slab_Å": {"C1–Si(s)": [2.0], "Si9–Co(s)": [2.24], "Si9–Si(s)": [2.43], "H12–Co(s)": [1.53]}, "own_bonds_Å": {"C1–C4": 1.47, "C4–C6": 1.35, "Si9–H10": 1.49, "Si9–H11": 1.5, "Si9–H12": 1.78}, "bader_charge_e": -0.34, "bader_charges_e": {"C1": -0.53, "C4": -0.01, "C6": -0.11, "Si9": 1.78}, "work_function_eV": {"clean": 4.79, "with_it": 4.31}, "d_band_centre_of_the_bonded_atoms_when_clean_eV": -1.05, "largest_move_of_a_slab_atom_Å": 0.17, "wavenumbers_cm-1": "103i 51 80 110 138 164 246 316 356 438 444 494 571 661 707 732 862 884 913 934 995 1026 1064 1193 1280 1373 1412 1578 1826 2101 2137 2911 2988 3032 3041 3133", "structure_Å": "C1 0.00 0.00 2.07; H2 -1.10 0.00 2.04; H3 0.37 1.01 2.33; C4 0.48 -1.00 3.02; H5 -0.06 -1.96 3.02; C6 1.55 -0.86 3.84; H7 2.10 0.08 3.90; H8 1.82 -1.64 4.56; Si9 2.92 -2.36 2.00; H10 4.01 -2.15 3.00; H11 1.96 -3.37 2.55; H12 2.84 -0.67 1.45; Si(s) 0.54 -0.27 0.17; Si(s) 3.75 -3.47 0.00; Co(s) 2.71 -1.27 0.06"}}, "doubts": ["Some of these results are doubtful; see the notes after them."], "notes_on_the_results": {"doubts": ["On PET-MAD the molecule broke as it landed in 34 of 112 tries, so it probably also has a faster way to split than this one."]}, "run_times": ["a search for a fragment's poses with the learned potential PET-MAD (108 atoms): 1,197 s on 16 vCPUs (AMD EPYC).", "a search for a step's saddles with the learned potential PET-MAD (108 atoms): 2,117 s on 16 vCPUs (AMD EPYC).", "rev-vdW-DF2 search for a saddle and its ends in our DFT code, with the learned potential PET-MAD choosing the steps, 2 runs (108 atoms): 690 to 987 s each on 16 vCPUs (AMD EPYC).", "rev-vdW-DF2 relaxation of a slab in our DFT code (96 atoms): 26 s on 16 vCPUs (AMD EPYC).", "rev-vdW-DF2 single point on a slab in our DFT code, with a search for lower electronic states, 3 runs (96 to 108 atoms): 18 to 691 s each on 16 vCPUs (AMD EPYC).", "r²SCAN+rVV10 single point on a slab in our DFT code, with a search for lower electronic states, 2 runs (96 to 108 atoms): 173 to 220 s each on 16 vCPUs (AMD EPYC).", "optB88-vdW single point on a slab in our DFT code, with a search for lower electronic states, 2 runs (96 to 108 atoms): 42 to 89 s each on 16 vCPUs (AMD EPYC).", "RPBE single point on a slab in our DFT code, with a search for lower electronic states, 2 runs (96 to 108 atoms): 36 to 68 s each on 16 vCPUs (AMD EPYC).", "searches for saddles and their ends with a learned potential, and not DFT (108 atoms): 27 s on one shared H100.", "rev-vdW-DF2 force constants of an adsorbate by finite differences in our DFT code, 2 runs (108 atoms): 737 to 907 s each on 16 vCPUs (AMD EPYC)."]}